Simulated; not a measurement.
{"formula": "Cu3Sn", "space_group": "I4/mmm", "property": "surface energy and work function", "of": {"face": "(0 0 1)", "termination": "half a plane of CuSn, with 2 Cu at 1.89 Å beneath it as cut"}, "method": {"name": "r²SCAN on a slab", "program": "dft", "known_error": "In our r²SCAN tests, work functions were 0.2 eV too low on average and up to 0.7 (37 faces of 16 crystals), and five elements' mean surface energies within 21% of measurement; compounds' are untested."}, "notes": ["The surface stress is rough: in our test on one face of a metal, it went from 0.8 to 1.9 N/m with the mesh and the thickness.", "The cut leaves half of one plane on each side, and a face that ends in a whole plane can have very different values.", "The cut breaks 40.5 Cu–Sn (2.70 to 2.72 Å) and 27.0 Cu–Cu (2.70 Å) bonds per nm², for the two new faces together.", "The slab is bare and stoichiometric. A learned potential (PET-OMat) chose its cut and starting positions, from which r²SCAN relaxed it. A reconstruction may have been missed, and no other thickness was tried.", "The values leave out spin–orbit coupling.", "The remaining notes are on the crystal's structure and ground state.", "r²SCAN puts grey tin, the reference for Sn, about 0.1 eV per atom too far below white tin, the metal (against the real difference in Mehl et al., arXiv:2010.07168). So a metal's formation energy can be about 0.1 eV too high for each Sn atom, as our fit to measured intermetallics also finds, with a wide scatter. That changes its energy above the hull only where elemental Sn is a competing phase."], "caution": "The crystal's structure or ground state is in some doubt; see the notes after the results.", "values": {"surface_energy_J_per_m2": 1.26, "work_function_eV": 4.59, "tensile_surface_stress_averaged_over_directions_N_per_m": -1.4, "outer_atoms_move_out_from_slab_middle_A": {"Sn": -0.31, "Cu": -0.75}}, "structure": {"cell": {"a": 3.851, "c": 7.552}, "sites": [["Cu", "2a", 0, 0, 0], ["Cu", "4d", 0, 0.5, 0.25], ["Sn", "2b", 0, 0, 0.5]], "relaxed_in": "r²SCAN", "starting_structure": "a calculated one from the Alexandria database", "slab": {"atoms": 32, "thickness_A": 15.1, "surface_cell": {"a": 3.85, "b": 7.7, "gamma": 90.0}}}, "ground_state": {"method": "r²SCAN", "program": "dft", "energy_above_hull_meV_per_atom": 68, "magnetic_order": "none"}, "notes_on_the_results": {"notes": ["Relaxing forms new Cu–Sn bonds of 2.76 Å in place of severed ones.", "Another cut of this face gives 1.18 J/m², as the mean of its two sides.", "The remaining notes are on the crystal's structure and ground state.", "Another structure of this formula, one from the Materials Project in space group P6_3/mmc, lies 41 meV per atom below the crystal."]}, "run_times": {"this_property": ["The learned potential PET-OMat, first guess at the structure, which DFT may not use (4 atoms): 7 s on 4 vCPUs (Intel Xeon).", "The learned potential PET-OMat, screening and relaxations of candidate slabs, 3 runs (at most 112 atoms): from 29 s (1 face) to 2.8 min (13 faces) on 16 vCPUs (Intel Xeon), summing to 3.9 min.", "r²SCAN relaxation in a fixed cell, 4 runs (cell with vacuum): from 19 s (28 atoms, 56 k-points, 4 steps) to 2.1 min (40 atoms, 48 k-points, 4 steps) on 16 vCPUs, summing to 4.7 min.", "r²SCAN single point, 5 runs: from 35 s (8 atoms, 1,824 k-points) to 2.1 min (32 atoms, 120 k-points, cell with vacuum) on 16 vCPUs, summing to 5.6 min.", "r²SCAN single point, 3 runs: from 42 s (4 atoms, 3,600 k-points) to 85 s (16 atoms, 225 k-points, cell with vacuum) on 4 vCPUs (Intel Xeon), summing to 2.9 min.", "Together these used 4.0 vCPU-hours.", "These runs were for 4 cuts of its faces together."]}}